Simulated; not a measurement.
{"formula": "La4CoN", "space_group": "C2/m", "property": "plasma frequency and Fermi velocity", "method": {"name": "r²SCAN+rVV10", "program": "The DFT code and BoltzTraP2 26.3.1", "known_error": "In our tests on 28 metals, its plasma frequencies missed the measured ones by 13% in the median and were mostly too high, most of all in the magnets Fe and FeSn, at 1.7 and 2.6 times the measured."}, "notes": ["BoltzTraP2 interpolated the bands from 896 irreducible k-points. The sums over the Fermi surface are at 300 K, without spin–orbit coupling. The plasma frequency is Drude's, unscreened. All electrons are taken to have one mean free path λ, which isn't calculated. Correlations that make electrons heavier are left out.", "These are the figures of the magnetic order that is given, and can change much with that order."], "caution": "The crystal's structure or ground state is in some doubt; see the notes after the results.", "values": {"plasma_frequency_eV": 2.23, "rms_fermi_velocity_1e5_m_per_s": 2.71, "resistivity_times_mean_free_path_1e-16_ohm_m2": 29.0, "lowest_plasma_frequency_eV": 1.91, "highest_plasma_frequency_eV": 2.53, "resistivity_times_mean_free_path_along_best_axis_1e-16_ohm_m2": 23.3, "resistivity_times_mean_free_path_along_worst_axis_1e-16_ohm_m2": 36.6, "spin_polarisation_of_current_percent": -4}, "structure": {"cell": {"a": 13.35, "b": 3.971, "c": 6.559, "beta": 104.36}, "sites": [["La", "4i", 0.1094, 0, 0.3851], ["La", "4i", 0.3846, 0, 0.1485], ["Co", "2a", 0, 0, 0], ["N", "2d", 0, 0.5, 0.5]], "relaxed_in": "r²SCAN+rVV10", "starting_structure": "a calculated one from the Alexandria database"}, "ground_state": {"method": "r²SCAN+rVV10", "program": "dft", "energy_above_hull_meV_per_atom": 93, "magnetic_order": "ferromagnetic", "kind_of_order_is_decided_in_this_method": false}, "notes_on_the_results": {"notes": ["The plasma frequency is 2.53 eV at 2° from c, 2.20 along b and 1.91 at 2° from the normal to the bc plane, with a root mean square of 2.23.", "The resistivity times λ is 23.3 × 10⁻¹⁶ Ω m² at 2° from c, 30.0 along b and 36.6 at 2° from the normal to the bc plane, with a harmonic mean of 29.0.", "The mean plasma frequency is 1.55 eV for the majority spin and 1.60 eV for the minority spin, which add in squares. In these sums the two spins have 0.42 and 0.31 states per eV and atom, with root-mean-square velocities of 2.47 and 3.00 × 10⁵ m/s. With one relaxation time, the current's spin polarisation is 4%, in favour of the minority spin.", "The remaining notes are on the crystal's structure and ground state.", "The magnetic order is undecided, since no order with opposed spins was tried. DFT often gives a metal weak moments that the real one lacks, so this one's may not be real."]}, "run_times": {"this_property": ["r²SCAN+rVV10 single point with band energies, 5 runs (6 atoms, 540 k-points, spin-polarised): from 43 s (bands at 121 k-points) to 60 s (bands at 320 k-points) on 16 vCPUs (AMD EPYC), summing to 4.2 min.", "BoltzTraP2, band interpolation and Boltzmann transport, 3 runs (6 atoms, 9 bands): from 3 s (121 irreducible k-points) to 5 s (896 irreducible k-points) on 4 vCPUs (AMD EPYC), summing to 11 s.", "Together these used 69 vCPU-minutes."]}}